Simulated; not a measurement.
{"formula": "Bi2TeO6", "space_group": "P2_1/c", "property": "point defect", "of": {"defect": "Te vacancy"}, "method": {"name": "r²SCAN supercell at one k-point, searched from several starting structures in PBEsol, relaxed in VASP, given its energies by single points in our DFT code, corrected for its size, and set against HSE06's band edges", "program": "VASP 6.6.1 for the supercells' structures, with our DFT code for their energies, our DFT code for the band edges and the permittivity, and pydefect 0.10.1 for the correction", "known_error": "This sort of defect wasn't checked systematically, but donors' levels deeper than 0.1 eV were 0.4 eV from measured ones on average, and anion vacancies' 0.6 eV; formation energies were 0.5 eV off for Schottky and Frenkel pairs, nearly all in halides, and a like calculation of neutral oxygen vacancies was 0.8 eV off. All those tests but the oxygen vacancies' had VASP's energies for the supercells, and not our DFT code's. The cells weren't relaxed again in our DFT code, which would usually change the energies only slightly."}, "notes": ["Charges from +4 to −6 were calculated, in a supercell of 72 atoms whose images lie 10.9 Å apart. There, at one mean-value k-point, away from Γ, VASP relaxed 87 defect structures with PBEsol, and then, with r²SCAN, the best at each charge that the defect held. A relaxation stops, often at its first step in the second functional, once it is predicted to gain under 4 meV more in the first or 8 meV in the second, and that gain is counted. One that runs out of steps may have up to 50 meV left. The size correction (after Kumagai and Oba) uses a static permittivity of 11.3 to 17.4 by axis.", "The remaining notes are on the crystal's structure and ground state.", "With spin–orbit coupling a gap in r²SCAN is usually too narrow, so it needn't be nearer the real one than the gap without."], "caution": "Some of these results are doubtful; see the notes after them.", "structure": {"cell": {"a": 5.453, "b": 6.813, "c": 9.426, "beta": 123.48}, "sites": [["Bi", "4e", 0.2901, 0.1055, 0.7693], ["Te", "2a", 0, 0, 0], ["O", "4e", 0.1354, 0.0913, 0.2248], ["O", "4e", 0.2648, 0.7799, 0.0977], ["O", "4e", 0.3117, 0.1455, 0.0067]], "relaxed_in": "r²SCAN", "starting_structure": "a calculated one from the Open Quantum Materials Database"}, "values": {"host_band_gap_eV": 4.92, "stable_charges": null, "transition_levels": [{"charges": "+4/+3", "above_valence_band_eV": 0.02, "below_conduction_band_eV": 4.9}, {"charges": "+3/+2", "above_valence_band_eV": null, "below_conduction_band_eV": null}, {"charges": "+2/+1", "above_valence_band_eV": null, "below_conduction_band_eV": null}, {"charges": "+1/0", "above_valence_band_eV": null, "below_conduction_band_eV": null}, {"charges": "0/-2", "above_valence_band_eV": null, "below_conduction_band_eV": null}, {"charges": "-2/-3", "above_valence_band_eV": 2.13, "below_conduction_band_eV": 2.78}, {"charges": "-3/-6", "above_valence_band_eV": 2.84, "below_conduction_band_eV": 2.08}], "formation_energy_with_fermi_level_at_valence_band_top_eV": {"+4": 0.3, "+3": 0.32, "+2": null, "+1": 2.77, "0": null, "-1": 6.5, "-2": 8.33, "-3": 10.47, "-4": 13.33, "-6": 18.99}, "formation_energy_with_fermi_level_in_mid_gap_eV": 3.09, "growth_for_these_energies": {"chemical_potentials_from_elements_at_0_K_eV": {"Te": -3.33}, "in_equilibrium_with": ["solid TeO₃ from the Materials Project", "solid Bi₆Te₂O₁₅", "solid BiTeO₄ from the Materials Project"]}, "unpaired_electrons": {"+4": 0, "+3": 1, "+2": 0, "+1": 3, "0": 0, "-2": 0, "-3": 1, "-6": 0}}, "ground_state": {"method": "r²SCAN", "program": "our DFT code", "energy_above_hull_meV_per_atom": 27, "magnetic_order": "none"}, "notes_on_the_results": {"notes": ["Aligned by the mean electrostatic potential, HSE06's valence-band top lies 0.60 eV below r²SCAN's, and its conduction-band bottom 0.28 eV above r²SCAN's, whose gap is 4.04 eV with the supercell's settings. These values leave out spin–orbit coupling, which narrows the ground state's gap by 0.40 eV. Unless it is said below, a deep level stays put while those edges move, so its depth changes by that edge's shift.", "The formation energies and levels are from single points in our DFT code with r²SCAN, at the same k-point, on the structures that VASP relaxed: the perfect cell's and the defect's at charges of +4, +3, +2, +1, 0, −1, −2, −3, −4, −5 and −6, and also as the trapped hole distorts it. The elements' energies are our DFT code's too, as the chemical potentials are. The structures, the spins, the orbitals that decide which states count and the relaxation that follows a capture are VASP's. So are r²SCAN's own gap and band edges above, and the energy by which the perfect crystal traps a carrier, which therefore compares only roughly with the energies here.", "The level (−3/−6) takes more than one electron at once (negative U), and there the charge −4 lies 0.02 eV higher and −5 lies 0.18 eV higher with its hole self-trapped (and its self-interaction taken out).", "At a charge of −6, its 6 nearest O (at first 1.93 Å away) move by 0.1 to 0.6 Å outwards. At a charge of −3, with one unpaired electron and 93% of the atoms' spin on two O, one O atom nearby moves 1.2 Å, and then has 1 O at 1.32 Å, while one other O atom moves 0.8 Å. At a charge of −2, one O atom nearby moves 1.5 Å, and then has 2 O at 1.42 to 1.48 Å, while one other O atom moves 0.8 Å away from the site. At a charge of +1, with three unpaired electrons and 92% of the atoms' spin on four O, one O atom nearby moves 2.0 Å, and then has 1 O at 1.32 Å, while one other O atom moves 2.0 Å, and 4 atoms have between them formed 2 O–O bonds of 1.24 to 1.32 Å. At a charge of +3, with one unpaired electron and 64% of the atoms' spin on two O, one O atom nearby moves 1.5 Å, and then has 1 O at 1.38 Å, while 2 other O atoms move 1.2 to 1.5 Å, and 5 atoms have between them formed 3 O–O bonds of 1.23 to 1.38 Å.", "At a charge of −4 it or the atoms near it can rearrange, but the best such structure that was found misses being stable by 0.02 eV where it comes nearest: one Bi atom nearby moves 1.0 Å towards the site, and then has 4 O at 2.14 to 2.46 Å, while 2 other Bi atoms move 0.6 to 0.7 Å towards the site, and two O have formed a bond of 1.48 Å.", "By these energies the crystal can't form from O₂ at 1000 K and 1 bar (−1.10 eV for O), so, of the growths that its competing phases allow, the one that needs the least of that gas is taken, whether or not it is the best. These energies put the crystal 3 meV per atom above its competing phases of other formulas, which is within the functional's error, so it is taken as level with them, which narrows the chemical potentials' range or fixes them.", "The following capture's numbers are only for information, and aren't settled, since one of its two states is never stable. At a charge of −5 the defect can capture an electron from the conduction-band bottom, which frees 2.25 eV. The atoms then move, by 11.0 amu^½ Å in mass-weighted distance, and give 1.38 eV to phonons, so the emission peaks at 0.87 eV. Of that relaxation, 0.50 eV is the correction for the cell's size, mostly for the ions' polarisation beyond it. The motion and its forces are only those within the cell. By the forces that set off that motion, the phonons' mean energy is 38 meV, and so the Huang–Rhys factor is 37. That makes the band 0.54 eV wide at half its height in the cold, and 0.68 eV at 300 K. The two states' parabolas cross 0.14 eV up, which is the classical barrier to capture without light. Any error in HSE06's gap passes into these energies. This capture is at the level (−5/−6), 2.66 eV above the valence-band top and 2.25 eV below the conduction-band bottom. That isn't among the levels above, since the state at a charge of −5 misses being stable by 0.18 eV where it comes nearest. In that state the hole traps itself. 66% of its orbital is on one O, with 22% on another O nearby. The first O's 3 bonds to Bi, of 2.09 to 2.63 Å, lengthen by between 0.04 and 0.63 Å. The O moves 0.33 Å relative to those neighbours.", "At a charge of +4 at least one starting structure didn't settle, or rearranged the whole cell, and is left out. At a charge of −4 or above, the vacancy's holes can bond the anions around it in many ways. So further starting structures brought those anions together, or moved one towards the empty site. The most promising new structures, if any, were also relaxed in r²SCAN, and count where it finds them clearly lower. A still lower one isn't ruled out. That near the valence-band top, and at so high a charge, (+4/+3) may not lie in the gap at all, given the error of the correction for the cell's size. At a charge of −6 the correction for the cell's size is 5.1 eV. It takes the charge as a point, and hasn't been tested here at so high a charge, so what rests on that state is less sure than usual.", "The closed shell at a charge of +2 came out unstable beside a stable open one, from whose structure it wasn't started. So a lower form or spin of it may have been missed, and its energy and levels aren't settled. The closed shell at a charge of 0 came out unstable beside a stable open one, from whose structure it wasn't started. So a lower form or spin of it may have been missed, and its energy and levels aren't settled.", "These numbers aren't settled, and are only for information. The charges that came out stable are +4, +3, +1, −2, −3 and −6. With the Fermi level at the valence-band top, the formation energy came out at 1.97 eV at a charge of +2 and 4.87 eV at 0. Counted from the valence-band top, the runs put the level (+3/+1) at 1.22 eV and the level (+1/−2) at 1.85 eV.", "With the Fermi level at the valence-band top, the formation energy is 16.32 eV at a charge of −5. By these runs that charge is never stable.", "With the Fermi level less than 1.75 eV below the conduction-band bottom its energy is below zero, so it would form until it had pushed the Fermi level back.", "The size correction reaches 5.1 eV, so the energy at a charge of −3, −4 and −6 is less sure. The level (+4/+3) lies inside r²SCAN's own valence band, and would leave the gap if it moved with that edge to HSE06's. By this method, the last hole at a charge of +4 is bound hardly more deeply, if at all, than one that traps itself in the perfect crystal, which gains 0.76 eV with its self-interaction avoided. So it may belong or pass to the host, and that charge may not be stable. Its structure at a charge of +4, +2 and 0 isn't described here, and may differ by bonds that are broken or made. Each charge's spin was chosen at a k-point that splits degenerate levels, and in PBEsol unless another came close there, so a higher one may be the true one. Only the nearest neighbours are listed, so longer bonds may be left out. In such a compound of Bi, HSE06's gap may be too wide as well as too narrow, and the levels' depths err with it. The edges' error also passes into the formation energies of charged states, and of those with a shallow or localised carrier.", "The remaining notes are on the crystal's structure and ground state.", "The crystal's relaxation moved far from the starting structure.", "The crystal lies 27 meV per atom above another structure of this formula, one from our own calculations in space group P2_1/c too but with its atoms arranged differently.", "Another structure of this formula, one from the Materials Project in space group Cmce, lies 19 meV per atom below the crystal.", "Without spin–orbit coupling, a wide gap in r²SCAN of an oxide of Bi is typically within about 10% of the measured edge of absorption."]}, "run_times": {"this_property": ["Our DFT code, r²SCAN single point (18 atoms, 36 k-points): 10 s on 4 vCPUs (AMD EPYC).", "Our DFT code, HSE06 single point with band energies (18 atoms, 24 k-points, bands at 3 k-points): 87 s on 16 vCPUs (AMD EPYC).", "Our DFT code, r²SCAN single point with band energies (18 atoms, 72 k-points, bands at 4 k-points): 21 s on 4 vCPUs (AMD EPYC).", "Our DFT code, r²SCAN DFPT Γ-point phonons, permittivity and Born charges with their ground state (18 atoms, 36 k-points, further k-points of its own for the field's response): 46 s on 16 vCPUs (AMD EPYC).", "pydefect, finite-size charge corrections, 109 runs: 2 to 5 s each on 4 vCPUs, summing to 4.3 min.", "Our DFT code, r²SCAN single point, 13 runs (1 k-point): from 33 s (71 atoms, charged cell) to 1.9 min (71 atoms, spin-polarised, charged cell) on 4 vCPUs (Intel Xeon), summing to 15 min.", "Our DFT code, r²SCAN single point with band energies (18 atoms, 72 k-points, bands at 14 k-points): 40 s on 4 vCPUs (Intel Xeon).", "Its runs, timed or not, include those on the perfect crystal, and any on an element, but not those behind its hull of competing phases."]}}